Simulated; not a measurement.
{"formula": "Ti2Se3", "space_group": "Cc", "property": "relaxed structure and formation energy", "method": {"name": "r²SCAN", "program": "dft", "known_error": "On compounds other than oxides and halides in our tests, it missed measured formation enthalpies by 0.06 eV per atom and volumes by 1.6% on average. Its competing phases and elements may have used any of our builds. Put on one zero, their energies agreed within 0.13 meV per atom in nine of ten, but about one magnetic run in fifty ended in another state."}, "notes": ["A learned potential took the relaxation's first steps, and DFT finished it. No distortion of lower symmetry was looked for, except any that an order of spins or orbitals brings, so the crystal may be unstable against one.", "The hull is built from a list of measured and predicted phases of these elements, in the same method. Most of those were relaxed by a learned potential and then loosely by DFT, which in a few left the potential's cell as it was.", "In our tests the cohesive energies of 22 transition metals missed by 0.4 eV per atom on average, and a compound carries its elements' errors in proportion.", "The states at the Fermi level are averaged over about 0.1 eV.", "A label such as Ti1 counts that element's sites, in the structure's order.", "The formation energy is relative to ω-Ti (lower in r²SCAN than its usual form) and trigonal Se.", "Without a U, r²SCAN can turn an insulating sulfide or selenide with moments into a metal, as r²SCAN did GaV₄S₈ in our tests, though most such metals had no gap in HSE06 either."], "caution": "Some of these results are doubtful; see the notes after them.", "values": {"formation_energy_eV_per_atom": -1.353, "energy_above_hull_meV_per_atom": 6, "cohesive_energy_eV_per_atom": 4.74, "band_gap_eV": 0.0, "states_at_fermi_level_per_eV_per_atom": 0.41, "unenhanced_sommerfeld_coefficient_mJ_per_K2_per_mol_of_atoms": 0.96, "density_g_per_cm3": 5.44, "volume_Å3_per_atom": 20.3, "magnetic_order": "antiferromagnetic", "kind_of_order_is_decided_in_this_method": false, "net_moment_μB_per_formula_unit": 0.0, "dimensions_of_bonding": 3, "is_polar": true, "nearest_neighbours_Å": {"Ti–Se": 2.48}, "neighbours": {"Ti1 and Ti2": "6 Se at 2.48 to 2.68 Å and 1 Ti at 3.19 Å [TiSe₆ octahedron, angles 85 to 96°]", "Ti3 and Ti4": "6 Se at 2.52 to 2.62 Å [TiSe₆ octahedron]", "Se1, Se3 and Se5": "4 Ti at 2.58 to 2.68 Å", "Se2, Se4 and Se6": "4 Ti at 2.48 to 2.62 Å"}, "lowest_mixture_of_other_formulas": [{"formula": "Ti5Se8", "space_group": "C2/m", "share_of_atoms": 0.65, "formation_energy_eV_per_atom": -1.353, "structure_is_by_analogy": true}, {"formula": "Ti3Se4", "space_group": "P6_3/m", "share_of_atoms": 0.35, "formation_energy_eV_per_atom": -1.366, "structure_is_from": "the Materials Project"}], "energy_above_that_mixture_meV_per_atom": 5}, "structure": {"cell": {"a": 10.838, "b": 6.252, "c": 12.517, "beta": 106.76}, "sites": [["Ti", "4a", 0, 0.0851, 0], ["Ti", "4a", 0.0893, 0.0846, 0.266], ["Ti", "4a", 0.1673, 0.4208, 0.4998], ["Ti", "4a", 0.3361, 0.0869, 0.0001], ["Se", "4a", 0.0443, 0.4162, 0.1288], ["Se", "4a", 0.1257, 0.2583, 0.8722], ["Se", "4a", 0.2092, 0.0825, 0.6251], ["Se", "4a", 0.2961, 0.2532, 0.3731], ["Se", "4a", 0.378, 0.4172, 0.1289], ["Se", "4a", 0.4546, 0.2453, 0.8727]], "relaxed_in": "r²SCAN", "before_relaxation": {"source": "a guess, made by putting other elements into another crystal's structure, and relaxing or resizing it with learned potentials", "space_group": "Cc", "cell": {"a": 10.773, "b": 6.215, "c": 12.562, "beta": 106.61}, "sites": [["Ti", "4a", 0, 0.0798, 0], ["Ti", "4a", 0.0846, 0.0835, 0.2687], ["Ti", "4a", 0.1638, 0.4136, 0.5014], ["Ti", "4a", 0.3288, 0.0815, 0.0015], ["Se", "4a", 0.0402, 0.4137, 0.1296], ["Se", "4a", 0.1225, 0.2601, 0.8742], ["Se", "4a", 0.2065, 0.0834, 0.6304], ["Se", "4a", 0.2921, 0.2543, 0.3749], ["Se", "4a", 0.3747, 0.4171, 0.1298], ["Se", "4a", 0.4499, 0.2424, 0.8744]]}}, "notes_on_the_results": {"notes": ["Through its 6 Se, Ti1 shares a face with 1 Ti, edges with 7 Ti, and a corner with 1 Ti (Ti–Se–Ti 174°). Through its 6 Se, Ti2 shares a face with 1 Ti, edges with 3 Ti, and corners with 9 Ti (Ti–Se–Ti 133 to 174°). Through their 6 Se, Ti3 and Ti4 each share edges with 7 Ti, and corners with 4 Ti (Ti–Se–Ti 133 to 174°).", "The crystal lies 6 meV per atom above another structure of this formula, one from OQMD in space group P2_1/m. That structure has a formation energy of −1.359 eV per atom and 20.8 Å³ per atom, and is listed with 10 atoms in its primitive cell. On its own mesh of k-points, that structure's gap is zero in r²SCAN (a full calculation may find another magnetic order, and a gap that differs by about 1 eV).", "The relaxed crystal is itself among the listed phases, one built by analogy with a form of Hf₂Se₃.", "The magnetic order is undecided, since the lowest states are too close to rank with confidence. DFT often gives a metal weak moments that the real one lacks, so this one's may not be real."]}, "run_times": {"relaxation_and_ground_state": ["The learned potential PET-MAD, first guess at the structure, which DFT may not use (20 atoms): 15 s on 4 vCPUs (AMD EPYC).", "r²SCAN single point (20 atoms, 30 k-points, spin-polarised): 50 s on 4 vCPUs (AMD EPYC).", "r²SCAN single point, 31 runs: from 17 s (20 atoms, 100 k-points, light settings) to 7.9 min (80 atoms, 32 k-points, spin-polarised, light settings) on 16 vCPUs (AMD EPYC), summing to 42 min.", "r²SCAN relaxation (20 atoms, 100 k-points, spin-polarised, 5 steps): 45 s on 16 vCPUs (AMD EPYC).", "r²SCAN single point, 2 runs (40 atoms, 50 k-points, spin-polarised, light settings): 18 to 26 min each on 16 vCPUs (AMD EPYC).", "r²SCAN single point with band energies (20 atoms, 240 k-points, bands at 322 k-points, spin-polarised): 4.8 min on 16 vCPUs (AMD EPYC).", "Together these used 25 vCPU-hours."]}}